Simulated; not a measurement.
{"formula": "Ca2MgRh4P3", "space_group": "P-4m2", "property": "relaxed structure and formation energy", "method": {"name": "r²SCAN", "program": "dft", "known_error": "On compounds other than oxides and halides in our tests, it missed measured formation enthalpies by 0.06 eV per atom and volumes by 1.6% on average. Its competing phases and elements may have used any of our builds. Put on one zero, their energies agreed within 0.13 meV per atom in nine of ten, but about one magnetic run in fifty ended in another state."}, "notes": ["A learned potential took the relaxation's first steps, and DFT finished it. No distortion of lower symmetry was looked for, except any that an order of spins or orbitals brings, so the crystal may be unstable against one.", "The hull is built from a list of measured and predicted phases of these elements, in the same method. Most of those were relaxed by a learned potential and then loosely by DFT, which in a few left the potential's cell as it was.", "In our tests the cohesive energies of 22 transition metals missed by 0.4 eV per atom on average, and a compound carries its elements' errors in proportion.", "The states at the Fermi level are averaged over about 0.1 eV.", "A label such as Rh1 counts that element's sites, in the structure's order.", "Our list of phases has no other structure of this formula, so none was compared."], "structure": {"cell": {"a": 4.009, "c": 10.209}, "sites": [["Ca", "2g", 0, 0.5, 0.2532], ["Mg", "1a", 0, 0, 0], ["Rh", "1c", 0.5, 0.5, 0.5], ["Rh", "1d", 0, 0, 0.5], ["Rh", "2g", 0, 0.5, 0.8499], ["P", "1b", 0.5, 0.5, 0], ["P", "2g", 0, 0.5, 0.6297]], "relaxed_in": "r²SCAN", "before_relaxation": {"source": "a calculated one from the Alexandria database", "space_group": "P-4m2", "cell": {"a": 4.033, "c": 10.303}, "sites": [["Ca", "2g", 0, 0.5, 0.254], ["Mg", "1a", 0, 0, 0], ["Rh", "1c", 0.5, 0.5, 0.5], ["Rh", "1d", 0, 0, 0.5], ["Rh", "2g", 0, 0.5, 0.8508], ["P", "1b", 0.5, 0.5, 0], ["P", "2g", 0, 0.5, 0.6298]]}}, "values": {"formation_energy_eV_per_atom": -0.974, "energy_above_hull_meV_per_atom": 52, "cohesive_energy_eV_per_atom": 4.75, "band_gap_eV": 0.0, "states_at_fermi_level_per_eV_per_atom": 0.36, "unenhanced_sommerfeld_coefficient_mJ_per_K2_per_mol_of_atoms": 0.86, "density_g_per_cm3": 6.16, "volume_Å3_per_atom": 16.41, "magnetic_order": "none", "dimensions_of_bonding": 3, "is_polar": false, "nearest_neighbours_Å": {"Rh–P": 2.25, "Mg–Rh": 2.52, "Ca–Rh": 3.02}, "neighbours": {"Ca": "8 Rh (4 at 3.02 and 4 at 3.22 Å), 6 P (4 at 3.08 and 2 at 3.27 Å) and 2 Mg at 3.27 Å [CaP₆ trigonal prism; 1 more P at 3.84 Å]", "Mg": "4 Rh at 2.52 Å, 4 P at 2.83 Å and 4 Ca at 3.27 Å", "Rh1 and Rh2": "4 P at 2.40 Å, 4 Rh at 2.83 Å and 4 Ca at 3.22 Å [RhP₄ tetrahedron]", "Rh3": "3 P (1 at 2.25 and 2 at 2.52 Å), 2 Mg at 2.52 Å and 4 Ca at 3.02 Å", "P1": "4 Rh at 2.52 Å, 4 Mg at 2.83 Å and 4 Ca at 3.27 Å [distorted PRh₄Mg₄Ca₄ cuboctahedron]", "P2": "5 Rh (1 at 2.25 and 4 at 2.40 Å) and 4 Ca at 3.08 Å"}, "lowest_mixture_of_other_formulas": [{"formula": "CaRhP", "space_group": "P2_13", "share_of_atoms": 0.399, "formation_energy_eV_per_atom": -1.158, "structure_is_from": "OQMD"}, {"formula": "Ca5Rh19P12", "space_group": "P-62m", "share_of_atoms": 0.358, "formation_energy_eV_per_atom": -1.03, "structure_is_from": "the Materials Project"}, {"formula": "Mg5Rh6P", "space_group": "Immm", "share_of_atoms": 0.157, "formation_energy_eV_per_atom": -0.612, "structure_is_from": "Alexandria"}, {"formula": "CaMg2P2", "space_group": "P-3m1", "share_of_atoms": 0.087, "formation_energy_eV_per_atom": -1.145, "structure_is_by_analogy": true}], "energy_above_that_mixture_meV_per_atom": 52}, "notes_on_the_results": {"notes": ["Through its 6 P, Ca shares faces with 2 Ca, edges with 2 Ca, 2 Mg and 9 Rh, and corners with 8 Ca (Ca–P–Ca 129 to 134°), 4 Mg and 10 Rh. Through its 4 P, Mg shares edges with 4 Ca, 4 Mg and 4 Rh, and corners with 8 Ca, 4 Mg (Mg–P–Mg 180°) and 8 Rh. Through their 4 P, Rh1 and Rh2 each share edges with 4 Ca and 4 Rh, and corners with 8 Ca and 8 Rh (Rh–P–Rh 113 to 123°). Through its 3 P, Rh3 shares edges with 5 Ca and 2 Mg, and corners with 2 Ca, 4 Mg and 10 Rh (Rh–P–Rh 105 to 123°).", "The formation energy is relative to fcc Ca, hcp Mg, fcc Rh and black P (measured enthalpies usually start from red P or else from white P, which lies higher).", "No lower state came from starting with parallel spins."]}, "run_times": {"relaxation_and_ground_state": ["The learned potential PET-MAD, first guess at the structure, which DFT may not use (10 atoms): 14 s on 4 vCPUs (AMD EPYC).", "r²SCAN single point, 5 runs (10 atoms): from 8 s (64 k-points, spin-polarised) to 24 s (576 k-points) on 4 vCPUs (AMD EPYC), summing to 77 s.", "r²SCAN relaxation (10 atoms, 256 k-points, 6 steps): 11 s on 16 vCPUs (AMD EPYC).", "r²SCAN single point with band energies (10 atoms, 256 k-points, bands at 148 k-points): 11 s on 16 vCPUs (AMD EPYC).", "Together these used 12 vCPU-minutes."]}}